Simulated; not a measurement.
{"formula": "Zr2O(AsO4)2", "space_group": "Cmce", "property": "band gap", "method": {"name": "HSE06, without phonons or spin–orbit coupling, but for the values that name the coupling", "program": "dft"}, "structure": {"cell": {"a": 6.774, "b": 8.989, "c": 12.305}, "sites": [["Zr", "8f", 0, 0.2017, 0.0574], ["As", "8f", 0, 0.1012, 0.3503], ["O", "4a", 0, 0, 0], ["O", "8f", 0, 0.0777, 0.6198], ["O", "8f", 0, 0.1259, 0.2173], ["O", "16g", 0.1808, 0.1968, 0.4174]], "relaxed_in": "r²SCAN", "starting_structure": "a guess, made by putting other elements into another crystal's structure, and relaxing or resizing it with learned potentials"}, "values": {"band_gap_eV": 6.2, "gap_type": "direct", "valence_top_at": "Γ", "conduction_bottom_at": "Γ", "least_direct_gap_eV": 6.2, "band_gap_with_spin_orbit_eV": 6.2}, "ground_state": {"method": "r²SCAN", "program": "dft", "energy_above_hull_meV_per_atom": 8, "band_gap_eV": 4.99, "magnetic_order": "none"}, "notes_on_the_results": {"notes": ["Spin–orbit coupling doesn't change the gap in r²SCAN on this structure, and so is taken not to change HSE06's.", "The remaining notes are on the crystal's structure and ground state.", "The crystal lies 8 meV per atom above another structure of this formula, one built by analogy with a form of Zr₂P₂O₉, in space group C2/m."], "on_the_method": {"known_error": "In our tests on 19 crystals other than halides to which it gave over 6 eV, HSE06 missed the measured gap, mostly an edge of absorption, by 0.65 eV on average, and was usually too narrow."}}, "run_times": {"this_property": ["HSE06 single point with band energies (26 atoms, 16 k-points, bands at 5 k-points): 23 s on 16 vCPUs (AMD EPYC).", "r²SCAN+SOC single point with band energies (26 atoms, 32 k-points, with a search for the band edges over many further k-points): 20 s on 16 vCPUs (AMD EPYC).", "Together these used 11 vCPU-minutes.", "Of these, the runs added for a study of the band edges with spin–orbit coupling (methods run: r²SCAN+SOC) used 5.3 vCPU-minutes.", "A calculation may also rest on runs that weren't added for it."]}}